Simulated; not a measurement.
{"formula": "Co2GeO4", "space_group": "Fd-3m", "property": "effective masses", "method": {"name": "r²SCAN+U without spin–orbit coupling or phonons, as the bare bands' conductivity masses, averaged over each edge's carriers at 300 K", "program": "The DFT code and BoltzTraP2 26.3.1"}, "notes": ["The distance to the next band is the least at one k-point, among the states within 0.1 eV of the edge.", "The masses are averaged over magnetic domains.", "The moments are held in their order, which a real crystal may have lost at 300 K. Another order, even of nearly the same energy, can halve or double a heavy mass.", "These masses can depend strongly on the U, and with the same U two codes differed by a quarter in one of our tests. Real carriers in such a crystal may hop as small polarons, which are left out.", "The remaining notes are on the crystal's structure and ground state.", "In our tests on oxides, the gap in r²SCAN with a U missed measured ones by 0.5 eV on average, and was about as often too wide as too narrow.", "r²SCAN+U can choose the wrong magnetic order, or give one to a crystal that really has none."], "caution": "Some of these results are doubtful; see the notes after them.", "structure": {"origin_choice": 2, "cell": {"a": 8.335}, "sites": [["Co", "16c", 0, 0, 0], ["Ge", "8b", 0.375, 0.375, 0.375], ["O", "32e", 0.2517, 0.2517, 0.2517]], "relaxed_in": "r²SCAN+U (U = 2.3 eV on Co)", "starting_structure": "a calculated one from the Materials Project"}, "values": {"electron_mass_mₑ": 0.39, "electron_density_of_states_mass_mₑ": 0.38, "effective_density_of_conduction_states_at_300_K_per_cm3": 5.9e+18, "distance_to_the_next_conduction_band_of_its_spin_eV": 0.52, "hole_mass_mₑ": 7.0, "hole_density_of_states_mass_mₑ": 6.1, "effective_density_of_valence_states_at_300_K_per_cm3": 3.8e+20, "distance_to_the_next_valence_band_of_its_spin_eV": 0.12}, "ground_state": {"method": "r²SCAN+U", "program": "dft", "energy_above_hull_meV_per_atom": 0, "magnetic_order": "antiferromagnetic"}, "notes_on_the_results": {"notes": ["The magnetic cell is twice as large as the crystal's primitive cell. That folds the bands, so the next band can be the same one, brought from another wavevector.", "The remaining notes are on the crystal's structure and ground state.", "One compound that might be among its lowest competing phases, Co₂₉Ge₁₃O₅₆ (from the Materials Project, space group R3, with 98 atoms in its primitive cell), went uncalculated, so the energy above the hull may be too low."], "on_the_method": {"known_error": "We have no test on magnets or on bands as narrow as its holes', whose masses depend strongly on the functional and the U, and whose real carriers often hop as small polarons."}}, "run_times": {"this_property": ["r²SCAN+U single point with band energies, 6 runs (28 atoms, 192 k-points, spin-polarised): from 3.4 min (bands at 57 k-points) to 7.3 min (bands at 320 k-points) on 16 vCPUs, summing to 32 min.", "BoltzTraP2, band interpolation and Boltzmann transport (28 atoms, 14 bands, 436 irreducible k-points): 41 s on 4 vCPUs (AMD EPYC).", "Together these used 8.6 vCPU-hours."]}}